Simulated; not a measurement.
{"material": "amorphous Nb₀.₆Si₀.₄O₁.₉₇N₀.₂₂ on GaN", "family": "amorphous insulators on GaN and silicon carbide", "design": {"channel": "GaN", "host": "Nb", "guest": "Si", "share": 0.4, "nitrogen": 0.1}, "what": "one periodic stack of amorphous Nb₀.₆Si₀.₄O₁.₉₇N₀.₂₂ and GaN(0001), with two interfaces", "formula": "Ga120Nb21H18N129O76Si14", "method": "Quenched from the melt with the learned potential PET-MAD, and partly relaxed in r²SCAN with the channel's inner planes held. The barriers use this stack's line-up, HSE06 edges for the channel, and dielectric-dependent PBE0 edges for the vibrating glass. The channel is two mirrored halves, whose backs are capped with hydrogen and face each other across a gap.", "check_against_measurements": {"summary": "Barriers for holes were compared with 18 photoemission values from three groups, mostly of simple oxides on GaN. A change of insulator within one group's values was 0.63 eV off, against 1.03 eV for predicting no change, but among the metal oxides alone it was hardly better than predicting no change. Barriers for electrons failed the same check (1.6 eV off, no better than no change), and oxynitrides, the interface's own dipole and the other properties are unchecked.", "properties": {"barrier for holes": {"bar": "missed, with an error in a change of 0.63 eV, where 0.5 was allowed and predicting no change gives 1.03", "least_change_taken_as_resolved": "0.65 eV"}}, "failed": {"barrier for electrons": "an error in a change of 1.63 eV, against a bar of 0.50 and 1.60 for predicting no change"}}, "known_limit": "Against 12 measured cases on GaN and SiC, ten of this method's conduction edges were within about 0.8 eV, as often high as low. MgO's was about 3 eV too low, and that of an oxide of Al and Ti 1.5 eV too high. So a change in the barrier for electrons between insulators was no better than predicting none.", "caveats": ["By our own rule, a cell is partly crystallised if its cations' strongest Bragg peak is over half a perfect crystal's. Glassy ones have 0.15 to 0.4 of it, and some lie between.", "The hybrid's gaps of these glasses can miss those of real films by about 2 eV either way. Silica's is 9.9 eV against a measured 8.9 (Afanas'ev and Stesmans, 2000), and MgO's barriers on GaN are 2.3 eV for holes and 0.1 for electrons, against a measured 1.2 and 2.8 (Supardan and colleagues, 2019)."], "quench_ps": 13.8, "partly_crystallised": false, "strongest_bragg_peak_of_the_cations": 0.253, "barriers_ev": {"electrons": 1.272, "holes": 0.872}, "r2scan_gap_at_one_k_point_ev": 2.041, "largest_force_left_ev_angstrom": 0.11, "structure_from_learned_potential": {"lattice_angstrom": [[9.567, 5.524, 0.0], [-9.567, 5.524, 0.0], [0.0, 0.0, 48.623]], "sites_fractional": [["Ga", 0.006, 0.5082, 0.5778], ["Ga", 0.1699, 0.8376, 0.5728], ["Ga", 0.0056, 0.0048, 0.5755], ["Ga", 0.1734, 0.3419, 0.5761], ["Ga", 0.3371, 0.6765, 0.5784], ["Ga", 0.3362, 0.1673, 0.5764], ["Ga", 0.505, 0.5028, 0.5773], ["Ga", 0.669, 0.8346, 0.5776], ["Ga", 0.5077, 0.0076, 0.5776], ["Ga", 0.6707, 0.3387, 0.5774], ["Ga", 0.838, 0.6745, 0.5758], ["Ga", 0.84, 0.1765, 0.5778], ["N", 0.1696, 0.6703, 0.5628], ["N", 0.3401, 0.0027, 0.5629], ["N", 0.1726, 0.1748, 0.5635], ["N", 0.3408, 0.51, 0.565], ["N", 0.5052, 0.8397, 0.5647], ["N", 0.502, 0.3342, 0.564], ["N", 0.6686, 0.6692, 0.5632], ["N", 0.8367, 0.006, 0.5654], ["N", 0.6742, 0.1748, 0.564], ["N", 0.8376, 0.5049, 0.5648], ["N", 0.0036, 0.8381, 0.5619], ["N", 0.0057, 0.3417, 0.5638], ["Ga", 0.1669, 0.6661, 0.5231], ["Ga", 0.3351, 0.0008, 0.523], ["Ga", 0.1678, 0.168, 0.5234], ["Ga", 0.3349, 0.502, 0.5242], ["Ga", 0.5005, 0.8341, 0.5243], ["Ga", 0.5004, 0.3335, 0.5238], ["Ga", 0.6665, 0.6669, 0.5235], ["Ga", 0.8333, 0.0008, 0.5242], ["Ga", 0.6678, 0.1679, 0.5239], ["Ga", 0.8341, 0.5004, 0.5241], ["Ga", 0.9998, 0.8335, 0.5225], ["Ga", 0.0005, 0.3345, 0.5238], ["N", 0.0, 0.5, 0.5105], ["N", 0.1667, 0.8333, 0.5105], ["N", 0.0, 0.0, 0.5105], ["N", 0.1667, 0.3333, 0.5105], ["N", 0.3333, 0.6667, 0.5105], ["N", 0.3333, 0.1667, 0.5105], ["N", 0.5, 0.5, 0.5105], ["N", 0.6667, 0.8333, 0.5105], ["N", 0.5, 0.0, 0.5105], ["N", 0.6667, 0.3333, 0.5105], ["N", 0.8333, 0.6667, 0.5105], ["N", 0.8333, 0.1667, 0.5105], ["Ga", 0.0, 0.5, 0.4702], ["Ga", 0.1667, 0.8333, 0.4702], ["Ga", 0.0, 0.0, 0.4702], ["Ga", 0.1667, 0.3333, 0.4702], ["Ga", 0.3333, 0.6667, 0.4702], ["Ga", 0.3333, 0.1667, 0.4702], ["Ga", 0.5, 0.5, 0.4702], ["Ga", 0.6667, 0.8333, 0.4702], ["Ga", 0.5, 0.0, 0.4702], ["Ga", 0.6667, 0.3333, 0.4702], ["Ga", 0.8333, 0.6667, 0.4702], ["Ga", 0.8333, 0.1667, 0.4702], ["N", 0.1667, 0.6667, 0.457], ["N", 0.3333, 1.0, 0.457], ["N", 0.1667, 0.1667, 0.457], ["N", 0.3333, 0.5, 0.457], ["N", 0.5, 0.8333, 0.457], ["N", 0.5, 0.3333, 0.457], ["N", 0.6667, 0.6667, 0.457], ["N", 0.8333, 1.0, 0.457], ["N", 0.6667, 0.1667, 0.457], ["N", 0.8333, 0.5, 0.457], ["N", 0.0, 0.8333, 0.457], ["N", 1.0, 0.3333, 0.457], ["Ga", 0.1667, 0.6667, 0.4168], ["Ga", 0.3333, 1.0, 0.4168], ["Ga", 0.1667, 0.1667, 0.4168], ["Ga", 0.3333, 0.5, 0.4168], ["Ga", 0.5, 0.8333, 0.4168], ["Ga", 0.5, 0.3333, 0.4168], ["Ga", 0.6667, 0.6667, 0.4168], ["Ga", 0.8333, 1.0, 0.4168], ["Ga", 0.6667, 0.1667, 0.4168], ["Ga", 0.8333, 0.5, 0.4168], ["Ga", 0.0, 0.8333, 0.4168], ["Ga", 1.0, 0.3333, 0.4168], ["N", 0.0, 0.5, 0.4036], ["N", 0.1667, 0.8333, 0.4036], ["N", 0.0, 0.0, 0.4036], ["N", 0.1667, 0.3333, 0.4036], ["N", 0.3333, 0.6667, 0.4036], ["N", 0.3333, 0.1667, 0.4036], ["N", 0.5, 0.5, 0.4036], ["N", 0.6667, 0.8333, 0.4036], ["N", 0.5, 0.0, 0.4036], ["N", 0.6667, 0.3333, 0.4036], ["N", 0.8333, 0.6667, 0.4036], ["N", 0.8333, 0.1667, 0.4036], ["Ga", 0.0, 0.5, 0.3634], ["Ga", 0.1667, 0.8333, 0.3634], ["Ga", 0.0, 0.0, 0.3634], ["Ga", 0.1667, 0.3333, 0.3634], ["Ga", 0.3333, 0.6667, 0.3634], ["Ga", 0.3333, 0.1667, 0.3634], ["Ga", 0.5, 0.5, 0.3634], ["Ga", 0.6667, 0.8333, 0.3634], ["Ga", 0.5, 0.0, 0.3634], ["Ga", 0.6667, 0.3333, 0.3634], ["Ga", 0.8333, 0.6667, 0.3634], ["Ga", 0.8333, 0.1667, 0.3634], ["N", 0.1667, 0.6667, 0.3502], ["N", 0.3333, 1.0, 0.3502], ["N", 0.1667, 0.1667, 0.3502], ["N", 0.3333, 0.5, 0.3502], ["N", 0.5, 0.8333, 0.3502], ["N", 0.5, 0.3333, 0.3502], ["N", 0.6667, 0.6667, 0.3502], ["N", 0.8333, 1.0, 0.3502], ["N", 0.6667, 0.1667, 0.3502], ["N", 0.8333, 0.5, 0.3502], ["N", 0.0, 0.8333, 0.3502], ["N", 1.0, 0.3333, 0.3502], ["H", 0.3333, 1.0, 0.3292], ["H", 0.1667, 0.1667, 0.3292], ["H", 0.3333, 0.5, 0.3292], ["H", 0.5, 0.8333, 0.3292], ["H", 0.6667, 0.6667, 0.3292], ["H", 0.6667, 0.1667, 0.3292], ["H", 0.8333, 0.5, 0.3292], ["H", 0.0, 0.8333, 0.3292], ["H", 1.0, 0.3333, 0.3292], ["Ga", 0.9973, 0.4972, 0.0007], ["Ga", 0.1626, 0.8282, 0.0033], ["Ga", 0.9992, 0.9981, 0.999], ["Ga", 0.1642, 0.3307, 0.9998], ["Ga", 0.3321, 0.6605, 0.9989], ["Ga", 0.3306, 0.1625, 0.0008], ["Ga", 0.496, 0.4945, 0.0012], ["Ga", 0.6641, 0.8301, 0.0016], ["Ga", 0.4961, 0.9973, 0.9993], ["Ga", 0.6666, 0.3314, 0.0006], ["Ga", 0.8325, 0.6622, 0.0007], ["Ga", 0.8337, 0.166, 0.0004], ["N", 0.1668, 0.662, 0.0132], ["N", 0.3314, 0.9973, 0.014], ["N", 0.1649, 0.1646, 0.013], ["N", 0.33, 0.4955, 0.0138], ["N", 0.4961, 0.8307, 0.0124], ["N", 0.4981, 0.3281, 0.0131], ["N", 0.6644, 0.6625, 0.0129], ["N", 0.8326, 0.9984, 0.0135], ["N", 0.6644, 0.1622, 0.0123], ["N", 0.8318, 0.4967, 0.0146], ["N", 0.9963, 0.8318, 0.0134], ["N", 0.9987, 0.3305, 0.0136], ["Ga", 0.167, 0.6652, 0.0535], ["Ga", 0.3339, 0.0003, 0.0538], ["Ga", 0.1663, 0.1666, 0.0532], ["Ga", 0.3325, 0.4994, 0.0535], ["Ga", 0.499, 0.833, 0.0531], ["Ga", 0.4999, 0.3325, 0.0535], ["Ga", 0.6666, 0.666, 0.0535], ["Ga", 0.834, 0.0004, 0.0534], ["Ga", 0.6665, 0.166, 0.0531], ["Ga", 0.8334, 0.4996, 0.0539], ["Ga", 0.999, 0.8336, 0.0536], ["Ga", 0.0001, 0.3329, 0.0535], ["N", 0.0, 0.5, 0.0666], ["N", 0.1667, 0.8333, 0.0666], ["N", 0.0, 0.0, 0.0666], ["N", 0.1667, 0.3333, 0.0666], ["N", 0.3333, 0.6667, 0.0666], ["N", 0.3333, 0.1667, 0.0666], ["N", 0.5, 0.5, 0.0666], ["N", 0.6667, 0.8333, 0.0666], ["N", 0.5, 0.0, 0.0666], ["N", 0.6667, 0.3333, 0.0666], ["N", 0.8333, 0.6667, 0.0666], ["N", 0.8333, 0.1667, 0.0666], ["Ga", 0.0, 0.5, 0.1068], ["Ga", 0.1667, 0.8333, 0.1068], ["Ga", 0.0, 0.0, 0.1068], ["Ga", 0.1667, 0.3333, 0.1068], ["Ga", 0.3333, 0.6667, 0.1068], ["Ga", 0.3333, 0.1667, 0.1068], ["Ga", 0.5, 0.5, 0.1068], ["Ga", 0.6667, 0.8333, 0.1068], ["Ga", 0.5, 0.0, 0.1068], ["Ga", 0.6667, 0.3333, 0.1068], ["Ga", 0.8333, 0.6667, 0.1068], ["Ga", 0.8333, 0.1667, 0.1068], ["N", 0.1667, 0.6667, 0.12], ["N", 0.3333, 1.0, 0.12], ["N", 0.1667, 0.1667, 0.12], ["N", 0.3333, 0.5, 0.12], ["N", 0.5, 0.8333, 0.12], ["N", 0.5, 0.3333, 0.12], ["N", 0.6667, 0.6667, 0.12], ["N", 0.8333, 1.0, 0.12], ["N", 0.6667, 0.1667, 0.12], ["N", 0.8333, 0.5, 0.12], ["N", 0.0, 0.8333, 0.12], ["N", 1.0, 0.3333, 0.12], ["Ga", 0.1667, 0.6667, 0.1602], ["Ga", 0.3333, 1.0, 0.1602], ["Ga", 0.1667, 0.1667, 0.1602], ["Ga", 0.3333, 0.5, 0.1602], ["Ga", 0.5, 0.8333, 0.1602], ["Ga", 0.5, 0.3333, 0.1602], ["Ga", 0.6667, 0.6667, 0.1602], ["Ga", 0.8333, 1.0, 0.1602], ["Ga", 0.6667, 0.1667, 0.1602], ["Ga", 0.8333, 0.5, 0.1602], ["Ga", 0.0, 0.8333, 0.1602], ["Ga", 1.0, 0.3333, 0.1602], ["N", 0.0, 0.5, 0.1734], ["N", 0.1667, 0.8333, 0.1734], ["N", 0.0, 0.0, 0.1734], ["N", 0.1667, 0.3333, 0.1734], ["N", 0.3333, 0.6667, 0.1734], ["N", 0.3333, 0.1667, 0.1734], ["N", 0.5, 0.5, 0.1734], ["N", 0.6667, 0.8333, 0.1734], ["N", 0.5, 0.0, 0.1734], ["N", 0.6667, 0.3333, 0.1734], ["N", 0.8333, 0.6667, 0.1734], ["N", 0.8333, 0.1667, 0.1734], ["Ga", 0.0, 0.5, 0.2137], ["Ga", 0.1667, 0.8333, 0.2137], ["Ga", 0.0, 0.0, 0.2137], ["Ga", 0.1667, 0.3333, 0.2137], ["Ga", 0.3333, 0.6667, 0.2137], ["Ga", 0.3333, 0.1667, 0.2137], ["Ga", 0.5, 0.5, 0.2137], ["Ga", 0.6667, 0.8333, 0.2137], ["Ga", 0.5, 0.0, 0.2137], ["Ga", 0.6667, 0.3333, 0.2137], ["Ga", 0.8333, 0.6667, 0.2137], ["Ga", 0.8333, 0.1667, 0.2137], ["N", 0.1667, 0.6667, 0.2268], ["N", 0.3333, 1.0, 0.2268], ["N", 0.1667, 0.1667, 0.2268], ["N", 0.3333, 0.5, 0.2268], ["N", 0.5, 0.8333, 0.2268], ["N", 0.5, 0.3333, 0.2268], ["N", 0.6667, 0.6667, 0.2268], ["N", 0.8333, 1.0, 0.2268], ["N", 0.6667, 0.1667, 0.2268], ["N", 0.8333, 0.5, 0.2268], ["N", 0.0, 0.8333, 0.2268], ["N", 1.0, 0.3333, 0.2268], ["H", 0.3333, 1.0, 0.2478], ["H", 0.1667, 0.1667, 0.2478], ["H", 0.3333, 0.5, 0.2478], ["H", 0.5, 0.8333, 0.2478], ["H", 0.6667, 0.6667, 0.2478], ["H", 0.6667, 0.1667, 0.2478], ["H", 0.8333, 0.5, 0.2478], ["H", 0.0, 0.8333, 0.2478], ["H", 1.0, 0.3333, 0.2478], ["Si", 0.6608, 0.6831, 0.7859], ["Nb", 0.303, 0.8662, 0.6836], ["Nb", 0.8266, 0.9933, 0.9451], ["O", 0.4666, 0.8026, 0.8275], ["O", 0.8481, 0.1633, 0.961], ["Nb", 0.0285, 0.3083, 0.6384], ["O", 0.9934, 0.4861, 0.8615], ["O", 0.6871, 0.4972, 0.915], ["Nb", 0.6395, 0.8052, 0.7059], ["N", 0.854, 0.3469, 0.9144], ["O", 0.6937, 0.5571, 0.654], ["O", 0.8824, 0.8824, 0.661], ["O", 0.7292, 0.0537, 0.8054], ["O", 0.7923, 0.7963, 0.7224], ["O", 0.7131, 0.189, 0.6674], ["O", 0.6812, 0.8515, 0.9637], ["O", 0.6638, 0.8118, 0.6151], ["N", 0.362, 0.7706, 0.771], ["O", 0.6816, 0.3457, 0.9628], ["O", 0.5373, 0.0622, 0.7806], ["O", 0.9746, 0.9792, 0.877], ["O", 0.1539, 0.9925, 0.6575], ["O", 0.0407, 0.842, 0.7454], ["O", 0.2732, 0.9841, 0.7763], ["O", 0.8743, 0.2278, 0.6153], ["O", 0.9977, 0.6561, 0.9141], ["O", 0.3025, 0.3254, 0.9203], ["O", 0.4395, 0.1477, 0.8201], ["O", 0.0926, 0.7919, 0.8707], ["O", 0.6798, 0.6255, 0.8707], ["O", 0.2349, 0.105, 0.7351], ["Nb", 0.5732, 0.1667, 0.6442], ["Si", 0.0469, 0.4211, 0.7041], ["O", 0.3204, 0.1174, 0.6132], ["O", 0.7881, 0.1958, 0.7509], ["N", 0.1734, 0.5108, 0.9164], ["Si", 0.0273, 0.02, 0.6683], ["Nb", 0.3264, 0.7185, 0.7324], ["O", 0.2917, 0.8151, 0.9155], ["Nb", 0.1545, 0.647, 0.8968], ["O", 0.5348, 0.5393, 0.7738], ["Si", 0.6772, 0.6308, 0.904], ["O", 0.161, 0.838, 0.6134], ["O", 0.0317, 0.1583, 0.6554], ["Nb", 0.3711, 0.5135, 0.9379], ["N", 0.6711, 0.2717, 0.8595], ["Nb", 0.416, 0.3746, 0.7531], ["O", 0.0393, 0.5466, 0.616], ["O", 0.6331, 0.8104, 0.7782], ["O", 0.6979, 0.9963, 0.7075], ["Nb", 0.0102, 0.3629, 0.938], ["O", 0.9464, 0.011, 0.7548], ["O", 0.3139, 0.7139, 0.6145], ["Nb", 0.5188, 0.8778, 0.7918], ["Nb", 0.2956, 0.9421, 0.9421], ["Nb", 0.7328, 0.1919, 0.7114], ["N", 0.9978, 0.0156, 0.9597], ["Nb", 0.0494, 0.5103, 0.8219], ["O", 0.8133, 0.7337, 0.7732], ["Si", 0.5855, 0.2854, 0.8317], ["O", 0.0383, 0.2733, 0.7144], ["O", 0.4172, 0.0264, 0.6647], ["N", 0.1701, 0.5578, 0.7222], ["O", 0.7708, 0.9822, 0.9072], ["O", 0.2387, 0.5552, 0.8198], ["Nb", 0.8117, 0.4871, 0.9411], ["Nb", 0.7668, 0.2113, 0.7885], ["Si", 0.8963, 0.8427, 0.7489], ["O", 0.4647, 0.4059, 0.7194], ["O", 0.8855, 0.3838, 0.7077], ["Si", 0.3607, 0.6525, 0.8416], ["O", 0.5205, 0.4894, 0.6146], ["O", 0.0259, 0.6365, 0.8071], ["O", 0.5312, 0.6212, 0.9149], ["O", 0.2179, 0.3102, 0.7557], ["O", 0.8887, 0.1711, 0.8679], ["Si", 0.5914, 0.4267, 0.6349], ["O", 0.4169, 0.799, 0.6922], ["N", 0.9804, 0.4717, 0.9621], ["O", 0.842, 0.6354, 0.9636], ["O", 0.1634, 0.8237, 0.965], ["O", 0.49, 0.692, 0.7289], ["N", 0.27, 0.8751, 0.7223], ["O", 0.4643, 0.2501, 0.77], ["O", 0.5777, 0.1858, 0.717], ["Si", 0.17, 0.6955, 0.6264], ["O", 0.1695, 0.7262, 0.6591], ["Si", 0.1736, 0.9928, 0.6242], ["O", 0.0164, 0.1698, 0.9152], ["Nb", 0.1765, 0.1526, 0.9366], ["O", 0.1721, 0.3638, 0.6143], ["O", 0.6678, 0.6687, 0.8187], ["Si", 0.9141, 0.0741, 0.8892], ["O", 0.693, 0.3197, 0.8054], ["O", 0.0722, 0.4249, 0.6703], ["O", 0.3003, 0.131, 0.9623], ["O", 0.8236, 0.7695, 0.9127], ["O", 0.3475, 0.6352, 0.9616], ["Nb", 0.741, 0.7389, 0.6395], ["Nb", 0.0876, 0.155, 0.7335], ["O", 0.0436, 0.0008, 0.6118], ["Si", 0.422, 0.1106, 0.7872], ["O", 0.0408, 0.0424, 0.7007], ["Nb", 0.8352, 0.3106, 0.8756], ["O", 0.5476, 0.4085, 0.8363], ["O", 0.9524, 0.3427, 0.8016], ["O", 0.5518, 0.0537, 0.6143], ["O", 0.1579, 0.328, 0.9609], ["O", 0.6131, 0.7358, 0.6715], ["O", 0.4657, 0.4724, 0.9638], ["O", 0.2822, 0.6776, 0.8669], ["N", 0.1778, 0.0006, 0.9163], ["O", 0.5054, 0.2921, 0.6546], ["Nb", 0.016, 0.8462, 0.8962], ["O", 0.663, 0.348, 0.6163], ["Si", 0.5836, 0.5653, 0.8438], ["Si", 0.2081, 0.9511, 0.7449], ["O", 0.4613, 0.9997, 0.9613], ["O", 0.8422, 0.7078, 0.6125], ["O", 0.4415, 0.5703, 0.8496]]}, "structure_after_r2scan": {"lattice_angstrom": [[9.567, 5.524, 0.0], [-9.567, 5.524, 0.0], [0.0, 0.0, 48.623]], "sites_fractional": [["Ga", 0.0032, 0.5056, 0.5777], ["Ga", 0.1679, 0.8348, 0.573], ["Ga", 0.0029, 0.0017, 0.5755], ["Ga", 0.17, 0.3391, 0.577], ["Ga", 0.3346, 0.674, 0.5788], ["Ga", 0.333, 0.1641, 0.5768], ["Ga", 0.5044, 0.5013, 0.578], ["Ga", 0.666, 0.8313, 0.5777], ["Ga", 0.5049, 0.0043, 0.5766], ["Ga", 0.6682, 0.3353, 0.5774], ["Ga", 0.8359, 0.6722, 0.5759], ["Ga", 0.8367, 0.1727, 0.5773], ["N", 0.1679, 0.6682, 0.5627], ["N", 0.3371, 0.0006, 0.5628], ["N", 0.1704, 0.173, 0.5637], ["N", 0.3386, 0.5071, 0.5657], ["N", 0.5022, 0.8361, 0.5644], ["N", 0.4993, 0.3318, 0.5644], ["N", 0.6665, 0.6667, 0.5631], ["N", 0.8342, 0.0026, 0.5651], ["N", 0.672, 0.1724, 0.5635], ["N", 0.8349, 0.5023, 0.5647], ["N", 0.0021, 0.8357, 0.5618], ["N", 0.0036, 0.3394, 0.5639], ["Ga", 0.1669, 0.666, 0.5232], ["Ga", 0.3346, 0.0006, 0.5231], ["Ga", 0.1677, 0.1681, 0.5237], ["Ga", 0.3346, 0.5016, 0.5246], ["Ga", 0.5, 0.8334, 0.5242], ["Ga", 0.4999, 0.3333, 0.5241], ["Ga", 0.6663, 0.6666, 0.5236], ["Ga", 0.8328, 0.0002, 0.5242], ["Ga", 0.6676, 0.1678, 0.5237], ["Ga", 0.8337, 0.5002, 0.5241], ["Ga", 0.9997, 0.8332, 0.5226], ["Ga", 0.0005, 0.3343, 0.5239], ["N", 0.0, 0.5, 0.5105], ["N", 0.1667, 0.8333, 0.5105], ["N", 0.0, 0.0, 0.5105], ["N", 0.1667, 0.3333, 0.5105], ["N", 0.3333, 0.6667, 0.5105], ["N", 0.3333, 0.1667, 0.5105], ["N", 0.5, 0.5, 0.5105], ["N", 0.6667, 0.8333, 0.5105], ["N", 0.5, 0.0, 0.5105], ["N", 0.6667, 0.3333, 0.5105], ["N", 0.8333, 0.6667, 0.5105], ["N", 0.8333, 0.1667, 0.5105], ["Ga", 0.0, 0.5, 0.4702], ["Ga", 0.1667, 0.8333, 0.4702], ["Ga", 0.0, 0.0, 0.4702], ["Ga", 0.1667, 0.3333, 0.4702], ["Ga", 0.3333, 0.6667, 0.4702], ["Ga", 0.3333, 0.1667, 0.4702], ["Ga", 0.5, 0.5, 0.4702], ["Ga", 0.6667, 0.8333, 0.4702], ["Ga", 0.5, 0.0, 0.4702], ["Ga", 0.6667, 0.3333, 0.4702], ["Ga", 0.8333, 0.6667, 0.4702], ["Ga", 0.8333, 0.1667, 0.4702], ["N", 0.1667, 0.6667, 0.457], ["N", 0.3333, 1.0, 0.457], ["N", 0.1667, 0.1667, 0.457], ["N", 0.3333, 0.5, 0.457], ["N", 0.5, 0.8333, 0.457], ["N", 0.5, 0.3333, 0.457], ["N", 0.6667, 0.6667, 0.457], ["N", 0.8333, 1.0, 0.457], ["N", 0.6667, 0.1667, 0.457], ["N", 0.8333, 0.5, 0.457], ["N", 0.0, 0.8333, 0.457], ["N", 1.0, 0.3333, 0.457], ["Ga", 0.1667, 0.6667, 0.4168], ["Ga", 0.3333, 1.0, 0.4168], ["Ga", 0.1667, 0.1667, 0.4168], ["Ga", 0.3333, 0.5, 0.4168], ["Ga", 0.5, 0.8333, 0.4168], ["Ga", 0.5, 0.3333, 0.4168], ["Ga", 0.6667, 0.6667, 0.4168], ["Ga", 0.8333, 1.0, 0.4168], ["Ga", 0.6667, 0.1667, 0.4168], ["Ga", 0.8333, 0.5, 0.4168], ["Ga", 0.0, 0.8333, 0.4168], ["Ga", 1.0, 0.3333, 0.4168], ["N", 0.0, 0.5, 0.4036], ["N", 0.1667, 0.8333, 0.4036], ["N", 0.0, 0.0, 0.4036], ["N", 0.1667, 0.3333, 0.4036], ["N", 0.3333, 0.6667, 0.4036], ["N", 0.3333, 0.1667, 0.4036], ["N", 0.5, 0.5, 0.4036], ["N", 0.6667, 0.8333, 0.4036], ["N", 0.5, 0.0, 0.4036], ["N", 0.6667, 0.3333, 0.4036], ["N", 0.8333, 0.6667, 0.4036], ["N", 0.8333, 0.1667, 0.4036], ["Ga", 0.0, 0.5, 0.3634], ["Ga", 0.1667, 0.8333, 0.3634], ["Ga", 0.0, 0.0, 0.3634], ["Ga", 0.1667, 0.3333, 0.3634], ["Ga", 0.3333, 0.6667, 0.3634], ["Ga", 0.3333, 0.1667, 0.3634], ["Ga", 0.5, 0.5, 0.3634], ["Ga", 0.6667, 0.8333, 0.3634], ["Ga", 0.5, 0.0, 0.3634], ["Ga", 0.6667, 0.3333, 0.3634], ["Ga", 0.8333, 0.6667, 0.3634], ["Ga", 0.8333, 0.1667, 0.3634], ["N", 0.1667, 0.6667, 0.3502], ["N", 0.3333, 1.0, 0.3502], ["N", 0.1667, 0.1667, 0.3502], ["N", 0.3333, 0.5, 0.3502], ["N", 0.5, 0.8333, 0.3502], ["N", 0.5, 0.3333, 0.3502], ["N", 0.6667, 0.6667, 0.3502], ["N", 0.8333, 1.0, 0.3502], ["N", 0.6667, 0.1667, 0.3502], ["N", 0.8333, 0.5, 0.3502], ["N", 0.0, 0.8333, 0.3502], ["N", 1.0, 0.3333, 0.3502], ["H", 0.3333, 1.0, 0.3292], ["H", 0.1667, 0.1667, 0.3292], ["H", 0.3333, 0.5, 0.3292], ["H", 0.5, 0.8333, 0.3292], ["H", 0.6667, 0.6667, 0.3292], ["H", 0.6667, 0.1667, 0.3292], ["H", 0.8333, 0.5, 0.3292], ["H", 0.0, 0.8333, 0.3292], ["H", 1.0, 0.3333, 0.3292], ["Ga", 0.9977, 0.498, 0.0003], ["Ga", 0.1641, 0.8291, 0.0029], ["Ga", 0.9996, 0.9993, 0.9989], ["Ga", 0.1647, 0.3318, 0.9995], ["Ga", 0.3339, 0.6615, 0.999], ["Ga", 0.3307, 0.1633, 0.0005], ["Ga", 0.4956, 0.4945, 0.0009], ["Ga", 0.6642, 0.8313, 0.0015], ["Ga", 0.4964, 0.9993, 0.9995], ["Ga", 0.6672, 0.3327, 0.0003], ["Ga", 0.8327, 0.6629, 0.9997], ["Ga", 0.834, 0.1676, 0.0007], ["N", 0.1677, 0.6628, 0.0131], ["N", 0.3313, 0.9984, 0.0141], ["N", 0.1656, 0.1657, 0.013], ["N", 0.3305, 0.496, 0.0139], ["N", 0.4968, 0.8326, 0.0126], ["N", 0.4986, 0.3285, 0.013], ["N", 0.6648, 0.6632, 0.0126], ["N", 0.8332, 0.9998, 0.0136], ["N", 0.665, 0.164, 0.0125], ["N", 0.8324, 0.4983, 0.0143], ["N", 0.9971, 0.832, 0.013], ["N", 0.9996, 0.3318, 0.0136], ["Ga", 0.1671, 0.6654, 0.0533], ["Ga", 0.3337, 0.0005, 0.0538], ["Ga", 0.1664, 0.1668, 0.0531], ["Ga", 0.3325, 0.4993, 0.0535], ["Ga", 0.499, 0.8333, 0.053], ["Ga", 0.4999, 0.3325, 0.0533], ["Ga", 0.6667, 0.666, 0.0532], ["Ga", 0.8341, 0.0006, 0.0534], ["Ga", 0.6665, 0.1663, 0.0531], ["Ga", 0.8334, 0.4999, 0.0536], ["Ga", 0.9989, 0.8335, 0.0533], ["Ga", 0.0004, 0.3333, 0.0534], ["N", 0.0, 0.5, 0.0666], ["N", 0.1667, 0.8333, 0.0666], ["N", 0.0, 0.0, 0.0666], ["N", 0.1667, 0.3333, 0.0666], ["N", 0.3333, 0.6667, 0.0666], ["N", 0.3333, 0.1667, 0.0666], ["N", 0.5, 0.5, 0.0666], ["N", 0.6667, 0.8333, 0.0666], ["N", 0.5, 0.0, 0.0666], ["N", 0.6667, 0.3333, 0.0666], ["N", 0.8333, 0.6667, 0.0666], ["N", 0.8333, 0.1667, 0.0666], ["Ga", 0.0, 0.5, 0.1068], ["Ga", 0.1667, 0.8333, 0.1068], ["Ga", 0.0, 0.0, 0.1068], ["Ga", 0.1667, 0.3333, 0.1068], ["Ga", 0.3333, 0.6667, 0.1068], ["Ga", 0.3333, 0.1667, 0.1068], ["Ga", 0.5, 0.5, 0.1068], ["Ga", 0.6667, 0.8333, 0.1068], ["Ga", 0.5, 0.0, 0.1068], ["Ga", 0.6667, 0.3333, 0.1068], ["Ga", 0.8333, 0.6667, 0.1068], ["Ga", 0.8333, 0.1667, 0.1068], ["N", 0.1667, 0.6667, 0.12], ["N", 0.3333, 1.0, 0.12], ["N", 0.1667, 0.1667, 0.12], ["N", 0.3333, 0.5, 0.12], ["N", 0.5, 0.8333, 0.12], ["N", 0.5, 0.3333, 0.12], ["N", 0.6667, 0.6667, 0.12], ["N", 0.8333, 1.0, 0.12], ["N", 0.6667, 0.1667, 0.12], ["N", 0.8333, 0.5, 0.12], ["N", 0.0, 0.8333, 0.12], ["N", 1.0, 0.3333, 0.12], ["Ga", 0.1667, 0.6667, 0.1602], ["Ga", 0.3333, 1.0, 0.1602], ["Ga", 0.1667, 0.1667, 0.1602], ["Ga", 0.3333, 0.5, 0.1602], ["Ga", 0.5, 0.8333, 0.1602], ["Ga", 0.5, 0.3333, 0.1602], ["Ga", 0.6667, 0.6667, 0.1602], ["Ga", 0.8333, 1.0, 0.1602], ["Ga", 0.6667, 0.1667, 0.1602], ["Ga", 0.8333, 0.5, 0.1602], ["Ga", 0.0, 0.8333, 0.1602], ["Ga", 1.0, 0.3333, 0.1602], ["N", 0.0, 0.5, 0.1734], ["N", 0.1667, 0.8333, 0.1734], ["N", 0.0, 0.0, 0.1734], ["N", 0.1667, 0.3333, 0.1734], ["N", 0.3333, 0.6667, 0.1734], ["N", 0.3333, 0.1667, 0.1734], ["N", 0.5, 0.5, 0.1734], ["N", 0.6667, 0.8333, 0.1734], ["N", 0.5, 0.0, 0.1734], ["N", 0.6667, 0.3333, 0.1734], ["N", 0.8333, 0.6667, 0.1734], ["N", 0.8333, 0.1667, 0.1734], ["Ga", 0.0, 0.5, 0.2137], ["Ga", 0.1667, 0.8333, 0.2137], ["Ga", 0.0, 0.0, 0.2137], ["Ga", 0.1667, 0.3333, 0.2137], ["Ga", 0.3333, 0.6667, 0.2137], ["Ga", 0.3333, 0.1667, 0.2137], ["Ga", 0.5, 0.5, 0.2137], ["Ga", 0.6667, 0.8333, 0.2137], ["Ga", 0.5, 0.0, 0.2137], ["Ga", 0.6667, 0.3333, 0.2137], ["Ga", 0.8333, 0.6667, 0.2137], ["Ga", 0.8333, 0.1667, 0.2137], ["N", 0.1667, 0.6667, 0.2268], ["N", 0.3333, 1.0, 0.2268], ["N", 0.1667, 0.1667, 0.2268], ["N", 0.3333, 0.5, 0.2268], ["N", 0.5, 0.8333, 0.2268], ["N", 0.5, 0.3333, 0.2268], ["N", 0.6667, 0.6667, 0.2268], ["N", 0.8333, 1.0, 0.2268], ["N", 0.6667, 0.1667, 0.2268], ["N", 0.8333, 0.5, 0.2268], ["N", 0.0, 0.8333, 0.2268], ["N", 1.0, 0.3333, 0.2268], ["H", 0.3333, 1.0, 0.2478], ["H", 0.1667, 0.1667, 0.2478], ["H", 0.3333, 0.5, 0.2478], ["H", 0.5, 0.8333, 0.2478], ["H", 0.6667, 0.6667, 0.2478], ["H", 0.6667, 0.1667, 0.2478], ["H", 0.8333, 0.5, 0.2478], ["H", 0.0, 0.8333, 0.2478], ["H", 1.0, 0.3333, 0.2478], ["Si", 0.6188, 0.6285, 0.7828], ["Nb", 0.288, 0.8552, 0.6842], ["Nb", 0.8258, 0.0002, 0.9456], ["O", 0.4244, 0.7458, 0.8266], ["O", 0.8451, 0.1679, 0.9616], ["Nb", 0.0128, 0.2894, 0.6387], ["O", 0.9194, 0.4398, 0.8511], ["O", 0.6859, 0.4852, 0.9133], ["Nb", 0.6007, 0.768, 0.7044], ["N", 0.8642, 0.354, 0.9132], ["O", 0.6986, 0.5454, 0.6543], ["O", 0.8649, 0.8652, 0.6607], ["O", 0.6934, 0.9925, 0.8026], ["O", 0.754, 0.7645, 0.7222], ["O", 0.6903, 0.1619, 0.6661], ["O", 0.6818, 0.8564, 0.964], ["O", 0.6548, 0.8019, 0.6148], ["N", 0.3184, 0.7215, 0.77], ["O", 0.6839, 0.3474, 0.9626], ["O", 0.4945, 0.0079, 0.7827], ["O", 0.9804, 0.986, 0.8767], ["O", 0.1394, 0.9788, 0.6575], ["O", 0.0052, 0.8136, 0.7445], ["O", 0.2337, 0.9401, 0.7774], ["O", 0.8629, 0.2129, 0.615], ["O", 0.0061, 0.6611, 0.9145], ["O", 0.2989, 0.3231, 0.9201], ["O", 0.4014, 0.0971, 0.822], ["O", 0.0946, 0.7916, 0.8697], ["O", 0.6402, 0.5857, 0.8679], ["O", 0.2047, 0.078, 0.7386], ["Nb", 0.5537, 0.1487, 0.6434], ["Si", 0.9992, 0.3855, 0.7044], ["O", 0.3143, 0.1118, 0.6137], ["O", 0.7289, 0.144, 0.7497], ["N", 0.1823, 0.5177, 0.9188], ["Si", 0.0102, 0.001, 0.6683], ["Nb", 0.2859, 0.6801, 0.7313], ["O", 0.3099, 0.8281, 0.9151], ["Nb", 0.1674, 0.6576, 0.8998], ["O", 0.5071, 0.4848, 0.7682], ["Si", 0.6659, 0.61, 0.9005], ["O", 0.1574, 0.8331, 0.6134], ["O", 0.016, 0.1402, 0.6556], ["Nb", 0.371, 0.5111, 0.9381], ["N", 0.6234, 0.2176, 0.8639], ["Nb", 0.3788, 0.3119, 0.7502], ["O", 0.0317, 0.5432, 0.6155], ["O", 0.5805, 0.749, 0.7753], ["O", 0.6725, 0.9616, 0.7051], ["Nb", 0.0101, 0.3658, 0.9374], ["O", 0.9106, 0.98, 0.7547], ["O", 0.3066, 0.7057, 0.6148], ["Nb", 0.4756, 0.8215, 0.791], ["Nb", 0.3001, 0.9495, 0.942], ["Nb", 0.6916, 0.1486, 0.71], ["N", 0.9948, 0.0172, 0.9599], ["Nb", 0.9981, 0.4571, 0.8143], ["O", 0.7794, 0.6996, 0.7727], ["Si", 0.5475, 0.2316, 0.8343], ["O", 0.9874, 0.2355, 0.7147], ["O", 0.3919, 0.006, 0.6614], ["N", 0.1262, 0.5232, 0.7215], ["O", 0.7711, 0.9749, 0.9077], ["O", 0.187, 0.5044, 0.8198], ["Nb", 0.8131, 0.487, 0.9405], ["Nb", 0.7234, 0.1522, 0.7877], ["Si", 0.8596, 0.8115, 0.7485], ["O", 0.433, 0.3364, 0.717], ["O", 0.8375, 0.3465, 0.708], ["Si", 0.3132, 0.5979, 0.8407], ["O", 0.5295, 0.4938, 0.6156], ["O", 0.9879, 0.5826, 0.7959], ["O", 0.5307, 0.6112, 0.9147], ["O", 0.1901, 0.2876, 0.7519], ["O", 0.8752, 0.1627, 0.8683], ["Si", 0.5912, 0.4178, 0.6354], ["O", 0.3952, 0.7799, 0.6923], ["N", 0.9795, 0.4738, 0.962], ["O", 0.8395, 0.637, 0.9625], ["O", 0.1701, 0.8257, 0.9647], ["O", 0.4468, 0.6491, 0.7263], ["N", 0.2356, 0.8457, 0.7223], ["O", 0.4366, 0.2034, 0.7717], ["O", 0.5233, 0.1174, 0.7126], ["Si", 0.163, 0.6889, 0.6267], ["O", 0.1583, 0.7148, 0.6593], ["Si", 0.1669, 0.9855, 0.6244], ["O", 0.0117, 0.1693, 0.9155], ["Nb", 0.1737, 0.1509, 0.9361], ["O", 0.1615, 0.3537, 0.6153], ["O", 0.6137, 0.607, 0.8156], ["Si", 0.9111, 0.0722, 0.8892], ["O", 0.6626, 0.2603, 0.8097], ["O", 0.0314, 0.3959, 0.6707], ["O", 0.2976, 0.1302, 0.9622], ["O", 0.8165, 0.7506, 0.9052], ["O", 0.3571, 0.6377, 0.9623], ["Nb", 0.7253, 0.7207, 0.6391], ["Nb", 0.0513, 0.1271, 0.7335], ["O", 0.0386, 0.9949, 0.6116], ["Si", 0.3836, 0.0622, 0.789], ["O", 0.0257, 0.0211, 0.7008], ["Nb", 0.8047, 0.29, 0.8746], ["O", 0.5108, 0.3567, 0.8373], ["O", 0.9158, 0.2853, 0.7948], ["O", 0.5419, 0.0417, 0.6131], ["O", 0.1581, 0.3294, 0.961], ["O", 0.5867, 0.7017, 0.6699], ["O", 0.4627, 0.4643, 0.9639], ["O", 0.2452, 0.6356, 0.8664], ["N", 0.1737, 0.9979, 0.9167], ["O", 0.4978, 0.2836, 0.6544], ["Nb", 0.0147, 0.8448, 0.8943], ["O", 0.6548, 0.3356, 0.6159], ["Si", 0.5375, 0.5123, 0.8422], ["Si", 0.1729, 0.918, 0.7457], ["O", 0.4638, 0.0075, 0.962], ["O", 0.8361, 0.7006, 0.6125], ["O", 0.3922, 0.512, 0.8483]]}, "definitions": "The barrier for holes is the channel's valence edge less the insulator's, and that for electrons is the insulator's conduction edge less the channel's. By our own rule, the glass's valence edge passes over one filled level for every 20 anions, which in oxides usually puts it 0.2 to 0.7 eV under the highest, and with nitrogen can put it further. Its conduction edge passes over up to as many empty levels that are spread over fewer than ten atoms.", "run_times": ["r²SCAN and HSE06 on the channel's crystal (4 atoms): 11 s on 16 vCPUs (Intel Xeon).", "melt, quench and vibrations of the glass with PET-MAD, 6 runs (102 atoms): 2,163 to 2,194 s each on 4 vCPUs (AMD EPYC).", "r²SCAN relaxation of the glass in the DFT code, 6 runs (102 atoms): 288 to 821 s each on 16 vCPUs (Intel Xeon).", "levels of the glass in the DFT code, once with HSE06 and twice with dielectric-dependent PBE0, 6 runs (102 atoms): 334 to 805 s each on 16 vCPUs (Intel Xeon).", "melt and quench of the insulator on the channel with PET-MAD, 10 runs (288 atoms): 973 to 1,496 s each on 16 vCPUs (AMD EPYC, Intel Xeon).", "r²SCAN relaxation of the stack in the DFT code, 10 runs (378 atoms): 355 to 1,874 s each on 16 vCPUs (Intel Xeon)."]}